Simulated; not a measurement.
{"material": "Pmn2₁ WTe₂(001) on P6₃/mmc Tm(0001)", "family": "joints between two conductors", "design": {"substrate": "Tm", "film": "WTe2", "fit": 1}, "method": "One abrupt interface between two stoichiometric slabs in vacuum, at 0 K, with the film strained to the substrate. Indices are on the axes of each space group's standard setting. Each crystal was relaxed beforehand in r²SCAN+rVV10 in VASP. The learned potential PET-MAD ranked its faces and endings, and with D3 chose the arrangement, and but for magnetic metals and some other magnets set the film's thinning and inner displacements and each slab's far face, which DFT holds as they are. r²SCAN+rVV10 in our DFT code (PAW, 480 eV, dipole correction) relaxed up to 6 Å on each side of the interface, and the same atoms of each slab alone, for up to three pairs of endings. The values are those of the pair with the highest work of separation less the cost of its two cuts, which is the potential's less what the bare slabs gain in DFT.", "check_against_measurements": {"summary": "The works were compared with published values for 30 pairs. The 6 pairs of solid elements, whose values rest on estimated surface energies, were 0.27 J/m² off (root mean square), but the 24 of a metal on a carbide, nitride or boride, mostly measured as liquid drops and then raised by 28% (the median by which the solid metals' calculated surface energies exceed their liquids' measured surface tensions), were 1.3 J/m² too high on average, and their differences hardly beat predicting none (1.15 against 1.26 J/m²). The work functions of 41 faces, nearly all of elements, were 0.31 eV off, and 0.11 eV too low on average. Works between other compounds, and the distance, are unchecked. About a fifth of the library was added after this comparison: most of its magnets, ordered alloys and semimetals, every crystal of over 24 atoms, and those with Pr, Nd or a noble gas.", "properties": {"work of separation": {"bar": "missed, with an error in a change of 1.18 J/m², against a bar of 0.45 and 1.44 for predicting no change", "least_change_taken_as_resolved": "1.45 J/m²"}, "contact potential": {"bar": "missed, with an error in a change of 0.41 eV, against a bar of 0.30 and 0.82 for predicting no change", "least_change_taken_as_resolved": "0.45 eV"}}}, "known_limit": "Where our DFT code holds a lanthanide's 4f shell in the core, it uses pslibrary's PAW files with an added f projector. That projector was set by agreement with VASP, so a repeat in VASP isn't wholly independent.", "warnings": ["The 4f electrons of Tm are held in the core, as for a trivalent atom, by pslibrary's PAW files with an added f projector that was set by agreement with VASP.", "Nothing tests how far the two crystals would react in time, or whether this interface could be grown. Other faces, endings or oxygen contents can give very different values."], "caution": "Some of these results are doubtful; see the notes after them.", "substrate": {"formula": "Tm", "space_group": "P6_3/mmc", "lattice_lengths_A": [3.548, 3.548, 5.491], "face": "(0001)", "cells_in_the_ending": 1, "outer_planes_before_relaxing": "Tm, Tm at 2.7 Å", "bare_work_function_eV": 3.42}, "film": {"formula": "WTe2", "space_group": "Pmn2_1", "lattice_lengths_A": [3.497, 6.279, 14.387], "face": "(001)", "cells_in_the_ending": 1, "outer_planes_before_relaxing": "Te, Te at 0.6 Å, W₂ at 2.1 Å", "on_the_relaxed_bare_face": "each element's outermost atom lies at a depth of 0.0 Å for Te and 2.0 Å for W", "note": "The lattice lengths are the unstrained crystal's, and the bare levels the strained film's.", "bare_work_function_eV": 4.72}, "fit": "2 cells of WTe₂(001) on 4 of Tm(0001), with [110] along [11-20], in 43.6 Å² and 44 atoms; the film is strained by +1.5% and −2.1% in the plane and +0.4% along its normal", "values": {"work_of_separation_J_per_m2": 2.13, "shortest_distance_across_A": 2.94, "contact_potential_eV": 1.3}, "standard_errors": {}, "definitions": {"work_of_separation_J_per_m2": "The energy to part the interface into two relaxed slabs, with the film still strained.", "shortest_distance_across_A": "The shortest distance between an atom of the substrate and one of the film.", "contact_potential_eV": "The film's work function less the substrate's, on the bare faces that join."}, "search": ["the learned potential PET-MAD, with D3's dispersion, relaxed 32 placings, and has a work of separation of 2.21 J/m² for this one", "Tm ends, before relaxing and in one cell of its face, in Tm, Tm at 2.7 Å", "WTe₂ ends, before relaxing and in one cell of its face, in Te, Te at 0.6 Å, W₂ at 2.1 Å", "the potential has no spin, and was given Y in place of Tm"], "other_endings": [], "bonding": "shortest distance across 2.94 Å (Te–Tm, the film's atom first); contacts within 1.17 times their covalent radii and 0.7 Å of both atoms' shortest: Te–Tm 27.5 per nm² at 2.94–3.34 Å", "structure": {"cell_A": [[7.096, 0.0, 0.0], [-3.548, 6.145, 0.0], [0.0, 0.0, 38.4]], "symbols": "Tm Tm Tm Tm Tm Tm Tm Tm Tm Tm Tm Tm Tm Tm Tm Tm Tm Tm Tm Tm Te Te W W Te Te Te Te W W Te Te Te Te W W Te Te Te Te W W Te Te", "substrate_atoms": 20, "positions_from_the_learned_potential_A": [[1.77, 1.01, 6.76], [0.0, 2.05, 9.54], [1.77, 1.02, 12.44], [0.01, 2.05, 15.4], [1.78, 1.03, 18.3], [0.0, 4.08, 6.76], [-1.77, 5.12, 9.54], [0.0, 4.1, 12.44], [-1.77, 5.13, 15.4], [0.08, 4.15, 18.2], [5.32, 1.01, 6.76], [3.55, 2.05, 9.54], [5.32, 1.02, 12.44], [3.52, 2.04, 15.35], [5.24, 0.97, 18.08], [3.55, 4.08, 6.76], [1.77, 5.12, 9.54], [3.55, 4.1, 12.44], [1.77, 5.12, 15.31], [3.48, 4.08, 18.1], [2.1, 1.27, 31.64], [3.9, 4.36, 31.03], [-1.07, 5.59, 29.66], [3.47, 2.06, 29.44], [0.28, 0.21, 28.08], [3.86, 0.23, 27.46], [-1.73, 5.15, 24.28], [3.4, 2.06, 23.95], [1.26, 0.96, 22.44], [3.96, 4.12, 22.26], [3.45, 0.01, 20.84], [3.38, 6.09, 20.44], [0.32, 4.34, 31.64], [5.67, 1.28, 31.03], [0.71, 2.51, 29.66], [1.7, 5.13, 29.44], [-1.49, 3.29, 28.08], [2.08, 3.31, 27.46], [-0.14, 2.03, 24.47], [1.8, 5.09, 23.78], [-0.28, 3.77, 22.4], [5.48, 1.34, 22.32], [1.82, 3.06, 20.74], [-1.76, 3.05, 20.25]], "relaxed_positions_A": [[1.77, 1.01, 6.76], [0.0, 2.05, 9.54], [1.77, 1.02, 12.44], [-0.01, 2.05, 15.21], [1.77, 1.03, 18.02], [0.0, 4.08, 6.76], [-1.77, 5.12, 9.54], [0.0, 4.1, 12.44], [-1.78, 5.12, 15.21], [0.07, 4.14, 17.94], [5.32, 1.01, 6.76], [3.55, 2.05, 9.54], [5.32, 1.02, 12.44], [3.51, 2.03, 15.17], [5.24, 0.97, 17.84], [3.55, 4.08, 6.76], [1.77, 5.12, 9.54], [3.55, 4.1, 12.44], [1.75, 5.11, 15.14], [3.45, 4.06, 17.85], [2.47, 1.43, 31.4], [4.27, 4.52, 30.78], [-0.69, 5.75, 29.41], [3.85, 2.22, 29.19], [0.66, 0.38, 27.84], [4.23, 0.4, 27.22], [-1.82, 5.06, 24.13], [3.41, 1.97, 23.62], [1.28, 0.74, 22.19], [3.93, 4.11, 22.0], [3.48, 0.01, 20.52], [3.41, 6.06, 20.12], [0.7, 4.5, 31.4], [6.05, 1.44, 30.78], [1.08, 2.67, 29.41], [2.07, 5.29, 29.19], [-1.12, 3.45, 27.84], [2.46, 3.47, 27.22], [-0.08, 2.04, 24.13], [1.74, 5.1, 23.45], [-0.43, 3.85, 22.12], [5.53, 1.34, 22.0], [1.75, 3.0, 20.52], [-1.79, 3.06, 19.95]], "largest_force_eV_per_A": 0.033}, "notes_on_the_results": {"warnings": ["WTe₂ has few states at its Fermi level, which its faces, strain or doping can therefore move, and it's calculated without spin–orbit coupling."]}, "run_times": ["structure search with the learned potential PET-MAD and D3 (44 atoms): 78 s on 16 vCPUs (AMD EPYC).", "r²SCAN+rVV10 relaxation of a slab in our DFT code, 3 runs (20 to 44 atoms): 89 to 966 s each on 16 vCPUs (Intel Xeon).", "r²SCAN+rVV10 single point of a slab in our DFT code, 3 runs (20 to 44 atoms): 103 to 1,016 s each on 16 vCPUs (Intel Xeon)."]}